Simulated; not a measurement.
{"formula": "KLiNp2Br8", "space_group": "P-1", "property": "band gap", "method": {"name": "HSE06, without phonons or spin–orbit coupling", "program": "dft", "known_error": "We have no test on such magnets, and in our tests on four magnetic dioxides of actinides HSE06 missed the measured gap by 0.3 eV on average."}, "notes": ["Spin–orbit coupling, which is left out, splits a partly filled f shell, and may change this gap markedly.", "The remaining notes are on the crystal's structure and ground state.", "A partly filled 5f shell has several states in r²SCAN, and a calculation can end in one that is up to 0.1 eV per atom above the lowest, with another gap and another ranking of the magnetic orders.", "The ground state's moments on neptunium are the spins alone, without the orbital moments that spin–orbit coupling brings. The real moments on neptunium, and their order, may be quite different, or they may vanish.", "r²SCAN puts the filled 5f levels of neptunium too high and the empty ones too low, so the real gap may be much wider than r²SCAN's, as it was by 1.5 to 2 eV in our tests of three dioxides.", "r²SCAN+rVV10 can choose the wrong magnetic order, or give one to a crystal that really has none."], "caution": "The crystal's structure or ground state is in some doubt; see the notes after the results.", "structure": {"cell": {"a": 6.629, "b": 6.952, "c": 8.855, "alpha": 90.44, "beta": 91.1, "gamma": 93.57}, "sites": [["K", "1a", 0, 0, 0], ["Li", "1b", 0, 0, 0.5], ["Np", "2i", 0.4997, 0.4993, 0.2587], ["Br", "2i", 0.2423, 0.1588, 0.288], ["Br", "2i", 0.2489, 0.1542, 0.722], ["Br", "2i", 0.2563, 0.6548, 0.4977], ["Br", "2i", 0.2675, 0.6332, 0.9974]], "relaxed_in": "r²SCAN+rVV10", "starting_structure": "a calculated one from the Alexandria database"}, "values": {"band_gap_eV": 3.18, "gap_type": "direct", "valence_top_at": "Γ", "conduction_bottom_at": "Γ", "least_direct_gap_eV": 3.18, "band_gap_with_spin_orbit_eV": null}, "ground_state": {"method": "r²SCAN+rVV10", "program": "dft", "energy_above_hull_meV_per_atom": 96, "band_gap_eV": 1.71, "band_gap_with_spin_orbit_eV": 1.61, "magnetic_order": "ferromagnetic", "kind_of_order_is_decided_in_this_method": false}, "notes_on_the_results": {"notes": ["Both edges belong to the majority spin.", "HSE06 with spin–orbit coupling isn't set up here for magnets. The change that the coupling makes in r²SCAN+rVV10 would leave a gap of 3.08 eV, but what it does to this partly filled shell there needn't hold in HSE06.", "The remaining notes are on the crystal's structure and ground state.", "The magnetic order is undecided, since the lowest states are too close to rank with confidence.", "The gap depends on the order: in r²SCAN+rVV10 and on the same k-points, another state, with opposed spins and no net moment, has a gap that is 0.06 eV wider."]}, "run_times": {"this_property": ["HSE06 single point with band energies, 2 runs (12 atoms, 24 k-points, bands at 6 k-points, spin-polarised): 8.3 to 11 min each on 16 vCPUs.", "PBEsol+U single point, 2 runs (12 atoms, 8 k-points, spin-polarised): 15 s to 2.3 min each on 4 vCPUs (Intel Xeon).", "PBEsol+U search for the lowest filling of the orbitals (12 atoms, 8 k-points, spin-polarised, light settings): 2.4 min on 4 vCPUs (Intel Xeon).", "Together these used 5.4 vCPU-hours."]}}